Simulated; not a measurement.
{"formula": "TiPd4Au4", "space_group": "I4/mmm", "property": "band gap", "method": {"name": "HSE06, without phonons or spin–orbit coupling", "program": "dft", "known_error": "In our tests HSE06 closed several narrow gaps, of up to 0.3 eV, and an optical one of 0.75 eV. A zero can also be false where the real crystal has a lower symmetry."}, "values": {"band_gap_eV": 0.0, "band_gap_with_spin_orbit_eV": null}, "structure": {"cell": {"a": 8.641, "c": 3.859}, "sites": [["Ti", "2a", 0, 0, 0], ["Pd", "8h", 0.3415, 0.3415, 0], ["Au", "8i", 0.3272, 0, 0]], "relaxed_in": "r²SCAN", "starting_structure": "a guess, made by putting other elements into another crystal's structure, and relaxing or resizing it with learned potentials"}, "ground_state": {"method": "r²SCAN", "program": "dft", "energy_above_hull_meV_per_atom": 0, "band_gap_eV": 0.0, "band_gap_with_spin_orbit_eV": 0.0, "magnetic_order": "none"}, "notes_on_the_results": {"notes": ["HSE06 with spin–orbit coupling wasn't run, since so plain a metal would have no gap with it either."]}, "run_times": {"this_property": ["HSE06 single point with band energies (9 atoms, 192 k-points, bands at 5 k-points): 41 s on 16 vCPUs (AMD EPYC)."]}}